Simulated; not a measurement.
{"formula": "CoPd2Se2", "space_group": "Ibam", "property": "surface energy and work function", "of": {"face": "(1 1 0)", "terminations": ["Se, with Pd at 0.47 Å beneath it as cut", "2 Pd, with Se at 0.77 Å beneath it as cut"]}, "method": {"name": "r²SCAN on a slab", "program": "dft", "known_error": "In our r²SCAN tests on four faces of Fe and Ni, work functions were 0.25 to 1.0 eV too low, and Fe's mean surface energy matched measurement; other magnets' are untested."}, "notes": ["The slab was started in the crystal's magnetic order, and no other was tried at the face.", "The surface stress is rough: in our test on one face of a metal, it went from 0.8 to 1.9 N/m with the mesh and the thickness.", "The moments are sizes, for each element's outermost atoms, however deep those lie. Each is within a sphere whose radius is about 0.4 of its atom's shortest bond, so a change in that bond at the face changes the value by that alone.", "The slab's two sides differ, so its energy and stress are their means, and any pair of numbers is in the order of the terminations.", "The slab is bare and stoichiometric. A learned potential (PET-OMat) chose its cut and starting positions, from which r²SCAN relaxed it, with its middle held. A reconstruction may have been missed, and no other thickness was tried.", "The remaining notes are on the crystal's structure and ground state.", "r²SCAN can give a metal moments that are too large, or that the real one lacks, and can choose the wrong order.", "r²SCAN puts the magnetic metals Cr, Fe and Co too low in energy beside many of their compounds, so this crystal's energy above the hull may be too high."], "caution": "Some of these results are doubtful; see the notes after them.", "values": {"mean_surface_energy_J_per_m2": 0.91, "work_function_eV": [5.03, 4.42], "mean_tensile_surface_stress_averaged_over_directions_N_per_m": 0.4, "outer_atoms_move_out_from_slab_middle_A": [{"Se": 0.04}, {"Pd": -0.26}], "moment_within_spheres_of_topmost_atoms_μB": [{"Co": 1.62}, {"Co": 1.4}], "their_moment_within_spheres_in_the_crystal_μB": [{"Co": 1.02}, {"Co": 1.02}]}, "structure": {"cell": {"a": 6.036, "b": 10.611, "c": 5}, "sites": [["Co", "4a", 0, 0, 0.25], ["Pd", "8j", 0.122, 0.3868, 0], ["Se", "8j", 0.2122, 0.141, 0]], "relaxed_in": "r²SCAN", "starting_structure": "a calculated one from the Materials Project", "slab": {"atoms": 40, "thickness_A": 10.5, "surface_cell": {"a": 6.59, "b": 9.67, "gamma": 73.1}}}, "ground_state": {"method": "r²SCAN", "program": "dft", "energy_above_hull_meV_per_atom": 62, "magnetic_order": "antiferromagnetic"}, "notes_on_the_results": {"notes": ["The final run, on a finer mesh than the relaxation's, leaves forces of up to 0.13 eV/Å, so the moves are rough.", "The cut breaks 22.9 Pd–Se (2.49 to 2.89 Å), 9.8 Pd–Pd (2.82 to 2.90 Å) and 6.6 Co–Pd (2.87 to 2.88 Å) bonds per nm², for the two new faces together.", "Another cut of this face gives 0.89 J/m², as the mean of its two sides.", "Another cut of this face gives 0.83 J/m².", "The remaining notes are on the crystal's structure and ground state.", "A non-collinear magnetic order, of which none was calculated, is likely to be lower.", "In its magnetic order, a distortion shifts atoms by up to 0.01 Å, which is averaged out in the structure that is given."]}, "run_times": {"this_property": ["The learned potential PET-OMat, first guess at the structure, which DFT may not use (20 atoms): 12 s on 4 vCPUs (AMD EPYC).", "The learned potential PET-OMat, screening and relaxations of candidate slabs, 3 runs (at most 96 atoms): from 96 s (1 face) to 4.2 min (9 faces) on 16 vCPUs (AMD EPYC), summing to 7.5 min.", "r²SCAN relaxation in a fixed cell, 5 runs (spin-polarised, cell with vacuum): from 1.8 min (40 atoms, 25 k-points, 5 steps) to 31 min (40 atoms, 36 k-points, 10 steps) on 16 vCPUs (AMD EPYC), summing to 62 min.", "r²SCAN single point, 9 runs (spin-polarised): from 2.1 min (40 atoms, 49 k-points, cell with vacuum) to 13 min (80 atoms, 30 k-points, cell with vacuum) on 16 vCPUs (AMD EPYC), summing to 45 min.", "Together these used 31 vCPU-hours.", "These runs were for 5 cuts of its faces together."]}}